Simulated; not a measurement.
{"step": "Ru(chd)* → Ru(cyclo[CH2CHCHCHCHCH])* + H*", "covered_by": "O*, 18 in the cell, or 13.3 a nm²", "abbreviations": {"chd": "1,3-cyclohexadiene, C6H8"}, "face": "Ru(10-15)", "about": "Part of a network of reactions for the thermal atomic layer deposition of Ru on itself. The slab was cut from the crystal at rev-vdW-DF2's lattice (a = 2.711, c = 4.276 Å), and is 7.2 Å thick, with its lowest 50% of atoms held. It has narrow (0001) terraces, between steps of both close-packed sorts. In rev-vdW-DF2's tests of this slab with Cl, CO and an adatom, a finer k-mesh than the energies' moved an energy of adsorption by up to 0.01 eV (0.6%), a wider cell (where the site was the same) by 0.01 eV (0.6%), and more held layers by 0.13 eV (7.0%), where the percentages are of those energies' mean size.", "method": "Plane-wave PAW DFT in our DFT code. rev-vdW-DF2 made the structures and vibrations, from starts that learned potentials proposed, and r²SCAN+rVV10, optB88-vdW and RPBE are single points on those structures. optB88-vdW is close kin to rev-vdW-DF2, so their agreement shows little. RPBE has no dispersion, so it binds large fragments too weakly, to the slab and to each other. A star marks what is adsorbed. Energies are electronic, with no zero-point energy unless they say so. PET-MAD ran with D3 dispersion. The slab is Ru80, with its lowest 40 atoms held, in a cell of 1.35 nm² by 25 Å, with a dipole correction. Its k-mesh is 2×2 shifted for structures and 3×3 for energies, which are extrapolated from a Gaussian smearing of 0.2 eV. Each energy had a search for lower electronic states. rev-vdW-DF2's also tested for a magnet, and the other methods have spin only where it found one. In a bond or a structure the slab's atoms are marked (s) and the layer's (l), and z is from the slab's highest atom under the layer alone. Atoms count as bonded within 1.22 times the sum of their covalent radii plus 0.1 Å, and hollows of different stacking aren't told apart. Wavenumbers are with the slab held still, so by the reduced mass the stretch of a bond to one of its atoms is too low, by up to about half where that atom is much the lighter. The layer is held still too, so the stretch of a heavy atom's bond to one of its light atoms can be several times too low. The layer's copies are spectators, and whatever the equation names is added to them. Every structure has that same count, which stay whole on the slab but are arranged anew, and its energy is taken against the layer alone, as its own search arranged it, which needn't be the lowest way. What is added can squeeze the spectators into the rest of a small cell, which can cost more than on a wide face at this coverage. Only a metal atom that is added, bare or in a complex, may bond to spectators, and not if one of its ligands is their like. Any other bond to one counts as another species, and so as another step. Whether such a layer would form, or last at a process's temperature, isn't tested here. Each reactant and product is at its lowest found, in a cell of its own with the whole layer.", "the_layer_alone_in_rev-vdW-DF2": {"copies_by_their_bonds": {"O to 3 Ru": 13, "O to 2 Ru": 5}}, "search": "The learned potential PET-MAD began 18 scans and 40 guesses with the bonds half made, tried tops in 64 further arrangements of the spectators, and refined the lowest. DFT tried 2 of its lowest paths, and a lower one may exist. Moves between sites, of the spectators too, are taken to be faster than the step.", "known_errors": ["Against 15 barriers of small molecules on Ru, Rh, Ir and NiAl, derived from measurements (three are those of functionals that match molecular beams, one of them RPBE), the mean absolute error was 0.41 eV (46% of the mean size) in rev-vdW-DF2, 0.50 (55%) in r²SCAN+rVV10, 0.35 (39%) in optB88-vdW and 0.16 (18%) in RPBE. On average rev-vdW-DF2 put the 7 from the gas 0.56 eV (77%) too low, the 5 splittings on the surface 0.29 eV (31%) too low and the 3 recombinations 0.28 eV (22%) too high. In rev-vdW-DF2, 29 differences between them of over 0.2 eV (0.87 on average) were 58% off, and 86% had the right sign. So rev-vdW-DF2 missed our pass mark (0.2 eV and 25%, with differences under 50% off and 85% right in sign). RPBE met it. Trends between faces are barely tested. No measured case had a halogen, a precursor or a large ligand, or was on Mo or a silicide.", "In all 26 whole reactions that were checked against tabulated enthalpies (of metal halides, carbonyls and RuO₄), all four methods put the way from the gaseous precursor to the film too far uphill, by a mean 1.6 to 1.9 eV a molecule (47% to 57% of the mean size). Their spread doesn't show this error, and how it's shared among the steps is unknown.", "That check is of clean faces. Among spectators only two values were checked, water's binding among O on Ru and CO's barrier to burning among O on Rh (with 0.44 of a layer, against the measured 0.5), and the mean absolute error was 0.18 eV (20% of the mean size) in rev-vdW-DF2, 0.33 (37%) in r²SCAN+rVV10, 0.18 (21%) in optB88-vdW and 0.27 (30%) in RPBE. These are too few for a pass.", "A lower arrangement may exist. A fragment that is no step's reactant has seldom had such a start.", "Of 161 random states and tops on covered faces, a search twice as long from another seed found one lower by over 0.1 eV for 29 (18%), by 1.12 eV at most, and only a higher one for 25. It found one for 1 of the 2 that had none.", "In 14 random cases with no spin in the narrower cells, VASP's r²SCAN+rVV10 gave the saddles' heights over their two ends within 0.008 eV of this program's on average (1.0% of their mean size), and 0.04 eV at worst."], "outcome": "The top is a saddle that was converged on DFT's forces, with a negative curvature along its mode. DFT relaxations from its two sides gave the structures before and after it. Those could stop at 0.05 eV/Å, so either may be a shelf and no true minimum.", "top_above_the_reactants_eV": {"covered": {"rev-vdW-DF2": 0.82, "r²SCAN+rVV10": 0.78, "optB88-vdW": 0.91, "RPBE": 0.9, "range": "0.13 eV, 15% of their mean size (0.13 eV without RPBE)"}, "clean": {"rev-vdW-DF2": 0.28, "r²SCAN+rVV10": 0.31, "optB88-vdW": 0.3, "RPBE": 0.3}}, "top_above_the_products_eV": {"covered": {"rev-vdW-DF2": 0.11, "r²SCAN+rVV10": 0.22, "optB88-vdW": 0.14, "RPBE": -0.07, "range": "0.29 eV, 215% of their mean size (0.11 eV without RPBE)"}, "clean": {"rev-vdW-DF2": 0.7, "r²SCAN+rVV10": 0.76, "optB88-vdW": 0.73, "RPBE": 0.71}}, "reaction_energy_eV": {"covered": {"rev-vdW-DF2": 0.71, "r²SCAN+rVV10": 0.56, "optB88-vdW": 0.77, "RPBE": 0.96, "range": "0.40 eV, 53% of their mean size (0.21 eV without RPBE)", "signs": "agree"}, "clean": {"rev-vdW-DF2": -0.43, "r²SCAN+rVV10": -0.45, "optB88-vdW": -0.43, "RPBE": -0.41}}, "rise_of_the_top_from_the_clean_face_eV": {"rev-vdW-DF2": 2.11, "r²SCAN+rVV10": 2.12, "optB88-vdW": 1.86, "RPBE": 2.03, "range": "0.26 eV, 13% of their mean size (0.26 eV without RPBE)", "signs": "agree"}, "rates": {"about": "By transition-state theory, at kT/h over the highest in free energy of the top and the two sides, with no tunnelling, diffusion or count of equivalent paths. Where two fragments meet, a constant is per site, and is to be multiplied by both coverages. The adsorbate's atoms vibrate harmonically on a rigid slab, with imaginary modes and those under 50 cm⁻¹ raised to that, which understates the entropy of what is loosely bound. They leave out the layer's own vibrations and the entropy of its arrangements.", "°C": [200, 300, 400], "forward": {"rev-vdW-DF2_zero_point_change_to_the_top_eV": -0.12, "rev-vdW-DF2_prefactor_over_the_top_at_300_°C_per_s": "1.7e+13", "log10_rate_constant_per_s": {"rev-vdW-DF2": [5.7, 7.1, 8.1], "r²SCAN+rVV10": [6.2, 7.5, 8.4], "optB88-vdW": [4.8, 6.3, 7.4], "RPBE": [3.8, 5.5, 6.6], "range": [2.4, 2.0, 1.8], "range_without_RPBE": [1.4, 1.2, 1.0]}}, "backward": {"rev-vdW-DF2_zero_point_change_to_the_top_eV": -0.01, "rev-vdW-DF2_prefactor_over_the_top_at_300_°C_per_s": "2.4e+13", "log10_rate_constant_per_s": {"rev-vdW-DF2": [12.2, 12.5, 12.6], "r²SCAN+rVV10": [11.1, 11.5, 11.9], "optB88-vdW": [11.9, 12.2, 12.4], "RPBE": [13.0, 13.1, 13.1], "range": [1.9, 1.6, 1.2], "range_without_RPBE": [1.1, 1.0, 0.7]}}}, "in_rev-vdW-DF2": {"apart": {"Ru(chd)*": "Ru to 2 Ru; Ru to a spectator's O (×3)", "Ru(cyclo[CH2CHCHCHCHCH])*": "Ru to 1 Ru; Ru to a spectator's O (×3)", "H*": "H to 2 Ru"}, "along_the_path": {"before": {"eV_against_the_top_on_the_structures_mesh": -0.13, "parting_C8–H9_Å": 1.24, "bonded": "Ru to 1 Ru; Ru to a spectator's O (×3)"}, "top": {"eV_against_the_top_on_the_structures_mesh": 0.0, "parting_C8–H9_Å": 1.6, "bonded": "Ru to 1 Ru; Ru to a spectator's O (×2)"}, "after": {"eV_against_the_top_on_the_structures_mesh": -0.3, "parting_C8–H9_Å": 2.45, "bonded": "Ru to 1 Ru; H to 1 Ru; Ru to a spectator's O (×2)"}}, "at_the_top": {"bonds_to_the_slab_Å": {"Ru1–Ru(s)": [2.74]}, "own_bonds_Å": {"Ru1–C2": 2.22, "Ru1–C4": 2.18, "C2–C4": 1.44, "Ru1–C6": 2.14, "C4–C6": 1.42, "Ru1–C8": 2.22, "C6–C8": 1.44, "Ru1–H9": 1.62, "C8–C11": 1.51, "Ru1–C14": 2.36, "C2–C14": 1.4, "C11–C14": 1.51}, "bader_charge_e": 1.27, "bader_charges_e": {"Ru1": 0.97, "C2": -0.09, "C4": -0.08, "C6": -0.07, "C8": -0.06, "C11": 0.07, "C14": -0.09}, "work_function_eV": {"the_layer_alone": 6.83, "with_it": 4.91}, "wavenumbers_cm-1": "517i 38 51 86 117 140 175 236 291 368 405 458 541 566 598 778 796 855 886 900 924 936 984 993 1024 1058 1067 1123 1145 1162 1284 1307 1380 1412 1424 1436 1481 1975 2912 3000 3052 3077 3082 3091 3110", "to_the_nearest_spectators_Å": ["Ru1–O(l) 2.01", "Ru1–O(l) 2.14", "H3–O(l) 2.00"], "structure_Å": "Ru1 0.00 0.00 1.69; C2 -1.83 -0.24 2.93; H3 -2.73 -0.63 2.45; C4 -0.81 -1.15 3.36; H5 -0.95 -2.23 3.29; C6 0.47 -0.61 3.68; H7 1.33 -1.27 3.81; C8 0.64 0.82 3.65; H9 0.76 1.35 2.15; H10 1.65 1.20 3.86; C11 -0.56 1.70 3.93; H12 -0.34 2.74 3.68; H13 -0.88 1.66 4.99; C14 -1.60 1.14 2.98; H15 -2.32 1.81 2.51; Ru(s) 1.94 0.50 -0.18; O(l) 1.78 -0.81 1.25; O(l) -0.61 -1.12 -0.03; O(l) -4.19 -0.23 1.14"}}, "notes": ["Ru(chd)* is bound differently on the clean face (Ru to 5 Ru; C to 1 Ru; C to 2 Ru), so the two faces' values are of unlike states.", "Ru(cyclo[CH2CHCHCHCHCH])* is bound differently on the clean face (Ru to 5 Ru; C to 1 Ru (×4)), so the two faces' values are of unlike states.", "The two faces' tops are bound in unlike ways, so their difference includes a change of path.", "Where a top lies below the reactants or the products, the barrier is only the rise to the higher of those."], "doubts": ["Some of these results are doubtful; see the notes after them."], "notes_on_the_results": {"doubts": ["Ru(cyclo[CH2CHCHCHCHCH])* on the clean face has a ring that lies on the slab, and holds its Ru by only one carbon, so it's well on the way to splitting."]}, "run_times": ["a search for a fragment's layers with the learned potential PET-MAD (112 atoms): 3,385 s on 16 vCPUs (AMD EPYC).", "anneals by molecular dynamics, and relaxations with a learned potential, and not DFT (98 atoms): 121 s on one shared H100.", "relaxations with a learned potential, and not DFT (98 atoms): 1 s on one shared H100.", "rev-vdW-DF2 relaxation of a slab in our DFT code, 5 runs (98 atoms): 84 to 122 s each on 16 vCPUs (AMD EPYC, Intel Xeon).", "rev-vdW-DF2 single point on a slab in our DFT code, with a search for lower electronic states, 4 runs (98 to 113 atoms): 41 to 1,660 s each on 16 vCPUs (AMD EPYC, Intel Xeon).", "a search for a fragment's poses with the learned potential PET-MAD (95 atoms): 909 s on 16 vCPUs (AMD EPYC).", "a search for a step's saddles with the learned potential PET-MAD, 2 runs (95 to 113 atoms): 2,180 to 2,386 s each on 16 vCPUs (Intel Xeon).", "a search for a fragment's poses among spectators with the learned potential PET-MAD (113 atoms): 568 s on 16 vCPUs (Intel Xeon).", "rev-vdW-DF2 search for a saddle and its ends in our DFT code, with the learned potential PET-MAD choosing the steps (113 atoms): 1,693 s on 16 vCPUs (Intel Xeon).", "r²SCAN+rVV10 single point on a slab in our DFT code, with a search for lower electronic states, 2 runs (98 to 113 atoms): 665 to 934 s each on 16 vCPUs (Intel Xeon).", "optB88-vdW single point on a slab in our DFT code, with a search for lower electronic states, 2 runs (98 to 113 atoms): 88 to 100 s each on 16 vCPUs (AMD EPYC).", "RPBE single point on a slab in our DFT code, with a search for lower electronic states, 2 runs (98 to 113 atoms): 76 to 127 s each on 16 vCPUs (AMD EPYC, Intel Xeon).", "rev-vdW-DF2 force constants of an adsorbate by finite differences in our DFT code, 3 runs (113 atoms): 1,083 to 1,227 s each on 16 vCPUs (Intel Xeon)."]}